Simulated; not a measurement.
{"formula": "C12H18Dy2N2NiO20", "space_group": "P-1", "property": "surface energy and band edges", "of": {"face": "(0 1 1)", "terminations": ["half a plane of H, with O at 0.95 Å, H (out of HO) at 1.07 Å, half a plane of H at 1.27 Å, HO at 1.46 Å and H at 1.68 Å beneath it as cut", "O, with half a plane of H at 0.28 Å, O (out of HO) at 0.52 Å, C at 0.79 Å, C at 1.09 Å, O at 1.24 Å, HO at 1.36 Å, half a plane of H at 1.55 Å and HO at 1.74 Å beneath it as cut"]}, "method": {"name": "r²SCAN+U+rVV10 (U = 2.4 eV on Ni) on a slab", "program": "our DFT code"}, "notes": ["The cut isn't flat, but goes round some atoms.", "The cut breaks 2.4 Dy–O (2.35 to 2.37 Å) bonds per nm², besides 4.7 H···O (1.85 to 2.30 Å) hydrogen bonds, for the two new faces together.", "The slab's two sides differ, so its energy and stress are their means, and any pair of numbers is in the order of the terminations.", "With a U, the d or f electrons at a face may have several states, and no other was sought.", "The slab is bare and stoichiometric. A learned potential (PET-OMat) chose its cut.", "The remaining notes are on the crystal's structure and ground state.", "Dy is calculated as trivalent, with its 4f electrons held in the core, so their moment and levels are left out. Its PAW file is pslibrary's, regenerated with an added f projector that was set by agreement with VASP.", "In our tests on oxides of divalent Mn or Ni, the gap in r²SCAN with a U was mostly too narrow, by up to 1.8 eV.", "r²SCAN+U+rVV10 can choose the wrong magnetic order, or give one to a crystal that really has none."], "caution": "Some of these results are doubtful; see the notes after them.", "values": {"mean_surface_energy_J_per_m2": null, "ionisation_energy_eV": null, "electron_affinity_eV": null}, "structure": {"cell": {"a": 7.282, "b": 8.289, "c": 9.703, "alpha": 80.05, "beta": 84.28, "gamma": 84.54}, "sites": [["N", "2i", 0.098, 0.056, 0.1779], ["H", "2i", 0.0102, 0.9843, 0.3949], ["H", "2i", 0.1184, 0.1764, 0.1725], ["H", "2i", 0.1508, 0.8851, 0.7057], ["H", "2i", 0.1597, 0.3556, 0.3186], ["H", "2i", 0.2505, 0.2496, 0.4478], ["H", "2i", 0.2728, 0.8717, 0.2942], ["H", "2i", 0.3829, 0.0446, 0.2074], ["H", "2i", 0.3837, 0.7183, 0.8788], ["H", "2i", 0.4567, 0.3213, 0.2404], ["Dy", "2i", 0.3131, 0.4017, 0.7894], ["Ni", "1a", 0, 0, 0], ["C", "2i", 0.0453, 0.9881, 0.708], ["C", "2i", 0.0584, 0.4614, 0.0612], ["C", "2i", 0.139, 0.1348, 0.7316], ["C", "2i", 0.2784, 0.9623, 0.1977], ["C", "2i", 0.348, 0.8676, 0.0807], ["C", "2i", 0.4083, 0.5474, 0.4757], ["O", "2i", 0.0204, 0.5446, 0.8164], ["O", "2i", 0.106, 0.1828, 0.8504], ["O", "2i", 0.2202, 0.4078, 0.0299], ["O", "2i", 0.2474, 0.8622, -0.0169], ["O", "2i", 0.2486, 0.2073, 0.6388], ["O", "2i", 0.2575, 0.271, 0.3455], ["O", "2i", 0.2745, 0.5533, 0.5665], ["O", "2i", 0.4102, 0.6109, 0.3484], ["O", "2i", 0.4247, 0.6458, 0.8104], ["O", "2i", 0.5077, 0.7963, 0.086]], "relaxed_in": "r²SCAN+U+rVV10 (U = 2.4 eV on Ni)", "starting_structure": "a measured one from the Crystallography Open Database", "slab": {"atoms": 165, "thickness_A": 20.3, "surface_cell": {"a": 7.28, "b": 11.62, "gamma": 90.9}}}, "ground_state": {"method": "r²SCAN+U+rVV10", "program": "our DFT code", "energy_above_hull_meV_per_atom": 108, "magnetic_order_without_4f_moments": "ferromagnetic", "kind_of_order_is_decided_in_this_method": false}, "notes_on_the_results": {"notes": ["As cut, the slab has an electric field inside, from a polar cut or from charge that passes between its sides, and it wasn't relaxed. Another termination of this face needn't have one. Such a field tilts a slab's levels, and makes its energy depend on its thickness. So its figures are unreliable, and none is given as a value.", "The remaining notes are on the crystal's structure and ground state.", "The magnetic order is undecided, since the lowest states are too close to rank with confidence. The spins lie 7.3 Å or more apart and hardly couple, so they would be paramagnetic at all but the lowest temperatures."], "on_the_method": {"known_error": "None applies, since it gives no value."}}, "run_times": {"this_property": ["The learned potential PET-OMat, first guess at the structure, which DFT may not use (55 atoms): 27 s on 4 vCPUs (AMD EPYC).", "The learned potential PET-OMat, screening and relaxations of candidate slabs, 6 runs: from 9 s (at most 96 atoms) to 26 min (at most 200 atoms, 13 faces) on 16 vCPUs (AMD EPYC), summing to 44 min.", "Our DFT code, r²SCAN+U+rVV10 relaxation in a fixed cell (110 atoms, 4 k-points, spin-polarised, cell with vacuum, 17 steps): 4.2 min on 16 vCPUs (AMD EPYC).", "Our DFT code, r²SCAN+U+rVV10 single point, 9 runs (spin-polarised): from 12 s (55 atoms, 24 k-points) to 44 min (165 atoms, 30 k-points, cell with vacuum) on 16 vCPUs, summing to 1.7 h.", "Our DFT code, r²SCAN+U+rVV10 single point (165 atoms, 4 k-points, spin-polarised, cell with vacuum): 9.1 min on 32 vCPUs (Intel Xeon).", "Our DFT code, r²SCAN+U+rVV10 single point with band energies, 2 runs (55 atoms, bands at 1 k-point, spin-polarised): 13 s (12 k-points) and 22 s (18 k-points) on 16 vCPUs.", "Our DFT code, HSE06 single point with band energies (55 atoms, 12 k-points, bands at 3 k-points, spin-polarised): 12 min on 16 vCPUs (AMD EPYC).", "Together these used 48 vCPU-hours.", "These runs were for 3 cuts of its faces together."]}}